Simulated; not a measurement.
{"formula": "Ba2CdUO6", "space_group": "Fm-3m", "property": "Seebeck coefficient against doping and temperature", "of": {"carriers": "holes"}, "method": {"name": "Boltzmann equation at a constant relaxation time, on r²SCAN's bands with spin–orbit coupling", "program": "The DFT code and BoltzTraP2 26.3.1", "known_error": "In our only tests with gaps over 1 eV in r²SCAN, on three oxides and TiCoSb, whose gaps reach 2.2 eV, it fell short of all 14 measured coefficients, typically by a third."}, "notes": ["BoltzTraP2 interpolated the bands from 54 k-points that symmetry leaves distinct, and misses further points near the edges by about 1 meV.", "Each mass is that of one parabolic band with as many holes and the same conductivity or Seebeck coefficient.", "While one sign of carrier conducts, the coefficient depends on how the relaxation time changes with energy, and not on its length. The second set of values has scattering in proportion to the density of states, which in doped crystals missed measurements by more, nearly always falling short, and sometimes had the wrong sign.", "Doping only moves the Fermi level in the static crystal's bands, which is crude at 10²¹ per cm³. Phonon drag and polarons are left out, and whether the crystal can be so doped or so heated isn't calculated.", "The remaining notes are on the crystal's structure and ground state.", "A real form can lie above another if it is made at high pressure or temperature. DFT can also misrank two forms, as r²SCAN puts rutile above anatase, and hcp Co above bcc.", "Where empty 5f levels set the gap, that in r²SCAN can be far narrower than a hybrid functional's, and we haven't tested it against measurement.", "With spin–orbit coupling a gap in r²SCAN is usually too narrow, so it needn't be nearer the real one than the gap without."], "caution": "Some of these results are doubtful; see the notes after them.", "values": {"net_doping_per_cm3": [1e+18, 1e+19, 1e+20, 1e+21], "seebeck_coefficient_microvolt_per_K": {"300 K": [644, 446, 254, 100], "600 K": [741, 542, 346, 162], "900 K": [783, 585, 387, 193]}, "seebeck_coefficient_with_scattering_by_density_of_states_microvolt_per_K": {"300 K": [582, 385, 195, 49], "600 K": [681, 483, 288, 118], "900 K": [741, 543, 346, 164]}, "conductivity_over_relaxation_time_1e18_per_ohm_m_s": {"300 K": [0.021, 0.21, 2.1, 19], "600 K": [0.018, 0.18, 1.8, 17], "900 K": [0.016, 0.16, 1.6, 15]}, "undoped_seebeck_coefficient_microvolt_per_K": {"900 K": 1031}, "undoped_seebeck_coefficient_with_scattering_by_density_of_states_microvolt_per_K": {"900 K": 990}, "undoped_conductivity_over_relaxation_time_1e18_per_ohm_m_s": {"900 K": 0.00088}, "undoped_carriers_of_each_sign_per_cm3": {"900 K": 5.5e+16}, "fermi_level_below_the_valence_band_top_eV": {"300 K": [-0.13, -0.07, 0.0, 0.1], "600 K": [-0.32, -0.2, -0.08, 0.07], "900 K": [-0.53, -0.35, -0.17, 0.03]}, "conductivity_mass_in_electron_masses": {"300 K": [1.3, 1.3, 1.3, 1.5], "600 K": [1.5, 1.5, 1.6, 1.7], "900 K": [1.8, 1.8, 1.8, 1.9]}, "seebeck_mass_in_electron_masses": {"300 K": [3.2, 3.2, 3.3, 3.6], "600 K": [3.4, 3.4, 3.4, 3.4], "900 K": [3.2, 3.2, 3.1, 3.0]}, "highest_power_factor_over_relaxation_time_1e10_W_per_m_K2_s": {"300 K": 19, "600 K": 44, "900 K": 56}, "doping_at_that_power_factor_per_cm3": {"300 K": 7e+20, "600 K": 1e+21, "900 K": 1e+21}, "seebeck_coefficient_at_that_power_factor_microvolt_per_K": {"300 K": 120, "600 K": 162, "900 K": 193}, "gap_of_these_bands_eV": 1.7}, "structure": {"cell": {"a": 8.651}, "sites": [["Ba", "8c", 0.25, 0.25, 0.25], ["Cd", "4a", 0, 0, 0], ["U", "4b", 0.5, 0.5, 0.5], ["O", "24e", 0.2606, 0, 0]], "relaxed_in": "r²SCAN", "starting_structure": "a calculated one from the Materials Project"}, "ground_state": {"method": "r²SCAN", "program": "dft", "energy_above_hull_meV_per_atom": 20, "magnetic_order": "none"}, "notes_on_the_results": {"notes": ["The bands have a gap of 1.70 eV, against a gap of 2.03 eV without spin–orbit coupling. r²SCAN puts empty f bands too low and filled ones too high, so these results would be unreliable if the narrow f bands of U lay near a band edge, which this calculation doesn't tell.", "Within 0.3 eV of their top, the valence bands have maxima at L (4 valleys). Valleys with a barrier of under 15 meV between them count as one.", "The undoped values hang on the gap, and the coefficient above all on the assumption that electrons and holes have the same relaxation time. At 900 K they hold only for a perfect crystal, since a real one's defects can outnumber so few carriers. At 900 K the coefficient can be tens of μV/K off, since the sums count no state over 18 kT from the Fermi level. At 300 and 600 K the gap is too wide for the sums to give them.", "The highest power factor is sought among the dopings of 10¹⁷ to 10²¹ per cm³ that give the coefficient the carriers' own sign, and leave the Fermi level within 0.5 eV of the gap. At 600 and 900 K it is still rising at one of those limits.", "The remaining notes are on the crystal's structure and ground state.", "The crystal lies 20 meV per atom above another structure of this formula, one from OQMD in space group C2/m."]}, "run_times": {"this_property": ["r²SCAN+SOC single point with band energies, 2 runs (10 atoms, 4×4×4 k-mesh): 16 s (bands at 3 k-points) and 25 s (bands at 16 k-points) on 4 vCPUs (Intel Xeon).", "r²SCAN+SOC single point with band energies (10 atoms, 4×4×4 k-mesh, bands at 71 k-points): 20 s on 16 vCPUs (Intel Xeon).", "BoltzTraP2, band interpolation and Boltzmann transport (10 atoms, 7 bands, 54 irreducible k-points): 5 s on 4 vCPUs (AMD EPYC).", "BoltzTraP2, band interpolation and search for valleys (10 atoms, 7 bands, 54 irreducible k-points): 3 s on 4 vCPUs (AMD EPYC).", "Together these used 8.6 vCPU-minutes."]}}